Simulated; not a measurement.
{"formula": "Na3LiTc2O6", "space_group": "C2/m", "property": "magnetic ground state among collinear orders", "method": {"name": "r²SCAN", "program": "dft", "known_error": "On insulators without a U in our tests, it told rightly whether a magnet has a net moment or is an antiferromagnet in 124 of 135, missed measured ordered moments by 0.4 μB on average, and gave an order to 9 of 22 that really have none. Its competing phases and elements may have used any of our builds. Put on one zero, their energies agreed within 0.13 meV per atom in nine of ten, but about one magnetic run in fifty ended in another state."}, "notes": ["The moments are spins alone, and a site's is that within a sphere whose radius is about 0.4 of its atom's shortest bond. That holds only a third to three quarters of a 4d or 5d ion's spin."], "caution": "Some of these results are doubtful; see the notes after them.", "values": {"magnetic_order": "antiferromagnetic", "kind_of_order_is_decided_in_this_method": true, "net_moment_μB_per_formula_unit": 0.0, "site_moments_μB": {"Tc": [1.7, -1.7]}, "list_of_orders": [{"order": "the ground state's order (spins opposed in all of the Tc–Tc pairs at 3.04 Å, all at 3.06 Å and half at 5.61 Å)", "energy_meV_per_magnetic_atom": -59}, {"order": "spins opposed in all of the Tc–Tc pairs at 3.04 Å, none at 3.06 Å and half at 5.61 Å", "energy_meV_per_magnetic_atom": -40}, {"order": "spins opposed in none of the Tc–Tc pairs at 3.04 Å, all at 3.06 Å and all at 5.61 Å", "energy_meV_per_magnetic_atom": -17.6}, {"order": "spins opposed in none of the Tc–Tc pairs at 3.04 Å, none at 3.06 Å and all at 5.61 Å", "energy_meV_per_magnetic_atom": -1.4}, {"order": "parallel spins", "energy_meV_per_magnetic_atom": 0}]}, "structure": {"cell": {"a": 5.272, "b": 9.142, "c": 5.608, "beta": 108.23}, "sites": [["Na", "2a", 0, 0, 0], ["Na", "4g", 0, 0.3412, 0], ["Li", "2d", 0, 0.5, 0.5], ["Tc", "4h", 0, 0.1674, 0.5], ["O", "4i", 0.2195, 0, 0.7054], ["O", "8j", 0.2442, 0.325, 0.7077]], "relaxed_in": "r²SCAN", "starting_structure": "a calculated one from the Open Quantum Materials Database"}, "ground_state": {"method": "r²SCAN", "program": "dft", "energy_above_hull_meV_per_atom": 0}, "notes_on_the_results": {"notes": ["By their coarse meshes of k-points, the list's energies can be several meV off.", "Spins are opposed in all of the Tc–Tc pairs at 3.04 Å and in all at 3.06 Å. The spins form alternating (010) layers, 1.5 to 3.1 Å apart.", "This is the lowest state found from 19 collinear starts. The list's distances and energies, per Tc, are from rougher runs with fewer k-points, on one structure close to the final one. With the two compared states relaxed and with the full k-points, this state lies 49 meV per Tc below parallel spins.", "Without a U, the gap in r²SCAN of a compound with moments on an open d shell can be several times too narrow."]}}